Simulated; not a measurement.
{"formula": "PrCu3Mn4O12", "space_group": "Im-3", "property": "relaxed structure and formation energy", "method": {"name": "r²SCAN+U (U = 1.7 eV on Mn)", "program": "our DFT code", "known_error": "On oxides and halides with a U in our tests, it missed measured formation enthalpies by 0.03 eV per atom and volumes by 1% on average. Its competing phases and elements may have used one too. Put on one zero, their energies agreed within 0.13 meV per atom in nine of ten, but about one magnetic run in fifty ended in another state."}, "notes": ["A learned potential took the relaxation's first steps, and DFT finished it. No distortion of lower symmetry was looked for, except any that an order of spins or orbitals brings, so the crystal may be unstable against one.", "The hull is built from a list of measured and predicted phases of these elements, in the same method. Most of those were relaxed by a learned potential and then loosely by DFT, which in a few left the potential's cell as it was.", "The energies of the metals with a U, and of O₂, F₂ and Cl₂, each have a shift that is fitted to measured formation enthalpies.", "The states at the Fermi level are averaged over about 0.1 eV.", "The formation energy is relative to double hcp Pr, fcc Cu, Mn's fitted energy and O₂'s fitted energy.", "Our list of phases has no other structure of this formula, so none was compared.", "Pr is calculated as trivalent, with its 4f electrons held in the core, so their moment and levels are left out. Its PAW file is pslibrary's, regenerated with an added f projector that was set by agreement with VASP.", "r²SCAN+U can choose the wrong magnetic order, or give one to a crystal that really has none."], "caution": "Some of these results are doubtful; see the notes after them.", "values": {"formation_energy_eV_per_atom": -1.843, "energy_above_hull_meV_per_atom": 3, "band_gap_eV": 0.0, "states_at_fermi_level_per_eV_per_atom": 0.17, "unenhanced_sommerfeld_coefficient_mJ_per_K2_per_mol_of_atoms": 0.41, "density_g_per_cm3": 6.33, "volume_Å3_per_atom": 9.75, "magnetic_order_without_4f_moments": "ferrimagnetic", "kind_of_order_is_decided_in_this_method": true, "net_moment_without_4f_moments_μB_per_formula_unit": 10.0, "dimensions_of_bonding": 3, "is_polar": false, "nearest_neighbours_Å": {"Mn–O": 1.93, "Cu–O": 1.96, "Pr–O": 2.57}, "neighbours": {"Pr": "12 O at 2.57 Å [PrO₁₂ icosahedron]", "Cu": "8 O (4 at 1.96 and 4 at 2.75 Å) [CuO₄ square, angles 85 to 95°; 4 more O at 3.21 Å]", "Mn": "6 O at 1.93 Å [MnO₆ octahedron]", "O": "2 Mn at 1.93 Å, 2 Cu at 1.96 and 2.75 Å and 1 Pr at 2.57 Å"}, "shortest_distances_of_other_pairs_Å": {"Pr–Mn": 3.16, "Cu–Mn": 3.16, "Pr–Cu": 3.65, "Cu–Cu": 3.65, "Mn–Mn": 3.65}, "lowest_mixture_of_other_formulas": [{"formula": "PrMn2O5", "space_group": "Pbam", "share_of_atoms": 0.4, "formation_energy_eV_per_atom": -2.604, "structure_is_from": "the Materials Project"}, {"formula": "CuO", "space_group": "C2/c", "share_of_atoms": 0.3, "formation_energy_eV_per_atom": -0.845, "structure_is_from": "the Materials Project"}, {"formula": "MnO2", "space_group": "P4_2/mnm", "share_of_atoms": 0.3, "formation_energy_eV_per_atom": -1.836, "structure_is_from": "the Materials Project"}], "energy_above_that_mixture_meV_per_atom": 3}, "structure": {"cell": {"a": 7.306}, "sites": [["Pr", "2a", 0, 0, 0], ["Cu", "6b", 0, 0.5, 0.5], ["Mn", "8c", 0.25, 0.25, 0.25], ["O", "24g", 0, 0.1801, 0.3017]], "relaxed_in": "r²SCAN+U (U = 1.7 eV on Mn)", "before_relaxation": {"source": "a calculated one from the Materials Project", "space_group": "Im-3", "cell": {"a": 7.464}, "sites": [["Pr", "2a", 0, 0, 0], ["Cu", "6b", 0, 0.5, 0.5], ["Mn", "8c", 0.25, 0.25, 0.25], ["O", "24g", 0, 0.171, 0.3069]]}}, "notes_on_the_results": {"notes": ["Through its 12 O, Pr shares faces with 8 Mn, edges with 6 Cu, and corners with 12 Cu. Through its 8 O, Cu shares edges with 2 Pr, 4 Cu and 8 Mn, and corners with 4 Pr. Through its 6 O, Mn shares faces with 2 Pr, edges with 6 Cu, and corners with 6 Mn (Mn–O–Mn 142°).", "The relaxed crystal is itself among the listed phases, one from the Materials Project, and the Materials Project or the COD lists a sample in its space group.", "Holding 4f in the core leaves false steps in formation energy from one lanthanide to the next. In our tests against measurement, and relative to La₂O₃, the sesquioxides in plain r²SCAN are bound too weakly by 0.4 eV for each Pr, 0.25 for Nd and 0.1 for Sm, and too strongly by up to 0.1 for Tb to Er and 0.2 for Tm. Gd's and Lu's, with 4f in the valence, are 0.15 and 0.2 too weak on that scale. The steps are smaller in alloys. The energy above the hull mostly cancels these steps. r²SCAN binds monovalent Cu in oxides too weakly against divalent Cu and the metal, by about 0.1 eV for each Cu atom in our test against measurement. So it makes Cu₂O unstable against CuO and Cu, though the real one is stable. A frozen 4f shell overstates the lanthanides' contraction.", "Occupations of the d shells' natural orbitals, out of 1 for each spin, with U = 1.7 eV on Mn: Mn, majority 0.99 × 3, 0.57 × 2 and minority 0.27 × 2, 0.13, 0.11 × 2.", "The electrons with a U may settle in several states, and this is the lowest that a search found in this cell.", "The crystal comes out as a metal with its U, which suits insulators: a U favours moments, and an order of charges or orbitals that would open a gap can be missed."]}, "run_times": {"relaxation_and_ground_state": ["The learned potential PET-OMat, first guess at the structure, which DFT may not use (20 atoms): 11 s on 4 vCPUs (AMD EPYC).", "Our DFT code, r²SCAN+U single point, 13 runs (20 atoms, spin-polarised): from 8 s (3×3×3 k-mesh, light settings) to 38 s (4×4×4 k-mesh) on 4 vCPUs (AMD EPYC), summing to 4.0 min.", "Our DFT code, r²SCAN+U single point, 14 runs (spin-polarised): from 12 s (20 atoms, 6×6×6 k-mesh, light settings) to 83 s (40 atoms, 108 k-points, light settings) on 16 vCPUs (AMD EPYC), summing to 7.3 min.", "Our DFT code, r²SCAN+U search for the lowest filling of the orbitals, 2 runs (20 atoms, 3×3×3 k-mesh, spin-polarised, light settings): 12 s to 2.0 min each on 4 vCPUs (AMD EPYC).", "Our DFT code, r²SCAN+U single point (20 atoms, 4×4×4 k-mesh, spin-polarised): 46 s on 4 vCPUs (AMD EPYC).", "Our DFT code, r²SCAN+U relaxation, 2 runs (20 atoms, 6×6×6 k-mesh, spin-polarised): 15 s (5 steps) and 18 s (6 steps) on 16 vCPUs (AMD EPYC).", "Our DFT code, r²SCAN+U single point with band energies, 3 runs (20 atoms, 8×8×8 k-mesh, spin-polarised): from 13 s (bands at 14 k-points) to 30 s (bands at 90 k-points) on 16 vCPUs (AMD EPYC), summing to 60 s.", "Together these used 2.8 vCPU-hours."]}}